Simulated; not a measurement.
{"formula": "FrNaFe2Cl8", "space_group": "C2/m", "property": "relaxed structure and formation energy", "method": {"name": "r²SCAN+U+rVV10 (U = 2.5 eV on Fe)", "program": "dft", "known_error": "On oxides and halides with a U in our tests, it missed measured formation enthalpies by 0.03 eV per atom and volumes by 2% on average."}, "notes": ["DFT took every step of the relaxation. No distortion of lower symmetry was looked for, except any that an order of spins or orbitals brings, so the crystal may be unstable against one.", "The values with spin–orbit coupling rest on a further run, with no atom moved and the spins started along c. All the others leave it out.", "The hull is built from a list of measured and predicted phases of these elements, in the same method. Most of those were relaxed by a learned potential and then loosely by DFT, which in a few left the potential's cell as it was.", "The energies of the metals with a U, and of O₂, F₂ and Cl₂, each have a shift that is fitted to measured formation enthalpies.", "A label such as Cl1 counts that element's sites, in the structure's order.", "The formation energy is relative to bcc Fr (a calculated form, as the solid has never been made), bcc Na, Fe's fitted energy and Cl₂'s fitted energy.", "Our list of phases has no other structure of this formula, so none was compared.", "Nearly all the compounds of Fr from which the hull is built are copies of like elements' compounds, so a missing competing phase is likelier than usual.", "Francium has no stable isotope, so this crystal is radioactive.", "Its gap is called direct or indirect in the zone of the magnetic cell, which is twice as large as the crystal's primitive cell and folds its bands.", "In our tests on five chlorides and bromides, the gap in r²SCAN with a U was up to 1.5 eV too narrow.", "r²SCAN+U+rVV10 can choose the wrong magnetic order, or give one to a crystal that really has none."], "values": {"formation_energy_eV_per_atom": -1.438, "energy_above_hull_meV_per_atom": 27, "band_gap_eV": 2.73, "gap_is_direct": false, "least_direct_gap_eV": 2.76, "density_g_per_cm3": 2.93, "volume_Å3_per_atom": 30.28, "magnetic_order": "antiferromagnetic", "kind_of_order_is_decided_in_this_method": true, "net_moment_μB_per_formula_unit": 0.0, "formation_energy_with_spin_orbit_eV_per_atom": -1.437, "band_gap_with_spin_orbit_eV": 2.71, "dimensions_of_bonding": 3, "is_polar": false, "nearest_neighbours_Å": {"Fe–Cl": 2.19, "Na–Cl": 2.72, "Fr–Cl": 3.52}, "neighbours": {"Fr": "10 Cl (4 at 3.52, 2 at 3.84 and 4 at 4.10 Å)", "Na": "6 Cl (2 at 2.72 and 4 at 2.79 Å) [NaCl₆ octahedron, angles 86 to 94°]", "Fe": "4 Cl (1 at 2.19, 1 at 2.21 and 2 at 2.22 Å) [FeCl₄ tetrahedron, angles 106 to 115°]", "Cl1": "1 Fe at 2.19 Å and 1 Na at 2.72 Å", "Cl2": "1 Fe at 2.21 Å and 3 Fr (1 at 3.84 and 2 at 4.10 Å)", "Cl3": "1 Fe at 2.22 Å, 1 Na at 2.79 Å and 1 Fr at 3.52 Å"}, "lowest_mixture_of_other_formulas": [{"formula": "FeCl3", "space_group": "R-3", "share_of_atoms": 0.444, "formation_energy_eV_per_atom": -1.054, "structure_is_from": "the Materials Project"}, {"formula": "Fr3Fe2Cl9", "space_group": "P6_3/mmc", "share_of_atoms": 0.389, "formation_energy_eV_per_atom": -1.666, "structure_is_by_analogy": true}, {"formula": "NaCl", "space_group": "Fm-3m", "share_of_atoms": 0.167, "formation_energy_eV_per_atom": -2.091, "structure_is_from": "the Materials Project"}], "energy_above_that_mixture_meV_per_atom": 27}, "structure": {"cell": {"a": 10.355, "b": 7.359, "c": 9.832, "beta": 104.1}, "sites": [["Fr", "2a", 0, 0, 0], ["Na", "2c", 0, 0, 0.5], ["Fe", "4i", 0.4143, 0, 0.7056], ["Cl", "4i", 0.2638, 0, 0.5052], ["Cl", "4i", 0.3322, 0, 0.8928], ["Cl", "8j", 0.045, 0.2587, 0.7142]], "relaxed_in": "r²SCAN+U+rVV10 (U = 2.5 eV on Fe)", "before_relaxation": {"source": "a guess, made by putting other elements into another crystal's structure, with its cell estimated from like compounds, by learned potentials and a fit to DFT's volumes", "space_group": "C2/m", "cell": {"a": 11.1, "b": 7.424, "c": 10.351, "beta": 98}, "sites": [["Fr", "2a", 0, 0, 0], ["Na", "2c", 0, 0, 0.5], ["Fe", "4i", 0.3946, 0, 0.71], ["Cl", "4i", 0.254, 0, 0.5391], ["Cl", "4i", 0.32, 0, 0.8972], ["Cl", "8j", 0.0104, 0.2559, 0.7047]]}}, "notes_on_the_results": {"notes": ["Through its 6 Cl, Na shares corners with 6 Fe. Through its 4 Cl, Fe shares corners with 3 Na. That count leaves out Fr.", "Occupations of the d shells' natural orbitals, out of 1 for each spin, with U = 2.5 eV on Fe: Fe, majority 1.00 × 5 and minority 0.24 × 2, 0.23, 0.13, 0.12."]}, "run_times": {"relaxation_and_ground_state": ["r²SCAN+U+rVV10 single point, 8 runs (12 atoms): from 35 s (32 k-points, spin-polarised, light settings) to 1.8 min (30 k-points, spin-polarised) on 4 vCPUs (Intel Xeon), summing to 9.3 min.", "r²SCAN+U+rVV10 single point, 19 runs: from 21 s (24 atoms, 15 k-points, spin-polarised, light settings) to 77 s (24 atoms, 54 k-points, spin-polarised) on 16 vCPUs (Intel Xeon), summing to 12 min.", "r²SCAN+U+rVV10 relaxation, 2 runs (12 atoms, spin-polarised): 37 s (30 k-points, 2 steps) and 5.0 min (24 k-points, 15 steps) on 16 vCPUs (Intel Xeon).", "r²SCAN+U+rVV10 single point with band energies, 3 runs (24 atoms, spin-polarised): from 80 s (12 k-points, bands at 12 k-points) to 3.0 min (54 k-points, bands at 80 k-points) on 16 vCPUs (Intel Xeon), summing to 6.4 min.", "r²SCAN+U+rVV10+SOC single point with band energies (24 atoms, 12 k-points, bands at 12 k-points): 5.5 min on 16 vCPUs (Intel Xeon).", "Together these used 8.4 vCPU-hours."]}}